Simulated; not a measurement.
{"formula": "Sc3Zr2Fe2", "space_group": "C2/m", "property": "relaxed structure and formation energy", "method": {"name": "r²SCAN", "program": "dft", "known_error": "On magnetic metals in our tests, it missed measured formation enthalpies by 0.08 eV per atom and volumes by 2% on average. Its competing phases and elements may have used any of our builds. Put on one zero, their energies agreed within 0.13 meV per atom in nine of ten, but about one magnetic run in fifty ended in another state."}, "notes": ["A learned potential took the relaxation's first steps, and DFT finished it. No distortion of lower symmetry was looked for, except any that an order of spins or orbitals brings, so the crystal may be unstable against one.", "The hull is built from a list of measured and predicted phases of these elements, in the same method. Most of those were relaxed by a learned potential and then loosely by DFT, which in a few left the potential's cell as it was.", "In our tests the cohesive energies of 22 transition metals missed by 0.4 eV per atom on average, and a compound carries its elements' errors in proportion.", "The states at the Fermi level are averaged over about 0.1 eV.", "A label such as Sc1 counts that element's sites, in the structure's order.", "The formation energy is relative to hcp Sc (ferromagnetic in r²SCAN, unlike the real metal; the moments lower that metal by about 40 meV per Sc atom), ω-Zr (lower in r²SCAN than its usual form) and ferromagnetic bcc Fe.", "Our list of phases has no other structure of this formula, so none was compared.", "r²SCAN puts the magnetic metals Cr, Fe and Co too low in energy beside many of their compounds, so one that has been made can seem unstable, most of all where that element is among its competing phases. In our tests, the formation energies of CoSb, Co₂P, Zr₂Co, HfCo₂, FeGe, FeSi and Cr₃Si lay about 0.1 to 0.2 eV per atom above measured ones, but those of Pt's alloys with Cr or Fe (CrPt₃, FePt, FePt₃ and Fe₃Pt) lay about as far below.", "r²SCAN can give a metal moments that are too large, or that the real one lacks, and can choose the wrong order."], "values": {"formation_energy_eV_per_atom": 0.053, "energy_above_hull_meV_per_atom": 148, "cohesive_energy_eV_per_atom": 4.63, "band_gap_eV": 0.0, "states_at_fermi_level_per_eV_per_atom": 0.9, "unenhanced_sommerfeld_coefficient_mJ_per_K2_per_mol_of_atoms": 2.13, "density_g_per_cm3": 5.08, "volume_Å3_per_atom": 20.05, "magnetic_order": "antiferromagnetic", "kind_of_order_is_decided_in_this_method": true, "net_moment_μB_per_formula_unit": 0.0, "dimensions_of_bonding": 3, "is_polar": false, "nearest_neighbours_Å": {"Zr–Fe": 2.58, "Sc–Fe": 2.66}, "neighbours": {"Sc1": "4 Fe at 2.66 Å, 4 Sc (2 at 3.13 and 2 at 3.46 Å) and 6 Zr (4 at 3.22 and 2 at 3.55 Å)", "Sc2": "3 Fe (2 at 2.77 and 1 at 2.80 Å), 6 Sc at 3.13 to 3.46 Å and 4 Zr (2 at 3.30 and 2 at 3.43 Å)", "Zr": "3 Fe (2 at 2.58 and 1 at 2.98 Å, the nearest two 84° apart), 7 Sc at 3.22 to 3.55 Å and 4 Zr (2 at 3.29 and 2 at 3.46 Å)", "Fe": "3 Zr (2 at 2.58 and 1 at 2.98 Å) and 5 Sc (2 at 2.66, 2 at 2.77 and 1 at 2.80 Å)"}, "shortest_distances_of_other_pairs_Å": {"Fe–Fe": 3.46}, "lowest_mixture_of_other_formulas": [{"formula": "ScZrFe4", "space_group": "F-43m", "share_of_atoms": 0.429, "formation_energy_eV_per_atom": -0.211, "structure_is_from": "the Materials Project"}, {"formula": "Sc", "share_of_atoms": 0.33}, {"formula": "ScZr8", "space_group": "P6/mmm", "share_of_atoms": 0.241, "formation_energy_eV_per_atom": -0.02, "structure_is_by_analogy": true}], "energy_above_that_mixture_meV_per_atom": 148}, "structure": {"cell": {"a": 11.319, "b": 3.461, "c": 7.83, "beta": 113.77}, "sites": [["Sc", "2a", 0, 0, 0], ["Sc", "4i", 0.1195, 0, 0.4374], ["Zr", "4i", 0.3421, 0, 0.1845], ["Fe", "4i", 0.3205, 0, 0.7928]], "relaxed_in": "r²SCAN", "before_relaxation": {"source": "a calculated one from the Alexandria database", "space_group": "C2/m", "cell": {"a": 11.108, "b": 3.311, "c": 8.183, "beta": 114.85}, "sites": [["Sc", "2a", 0, 0, 0], ["Sc", "4i", 0.1183, 0, 0.4326], ["Zr", "4i", 0.3373, 0, 0.1872], ["Fe", "4i", 0.3155, 0, 0.7722]]}}, "run_times": {"relaxation_and_ground_state": ["The learned potential PET-OMat, first guess at the structure, which DFT may not use (7 atoms): 10 s on 4 vCPUs (AMD EPYC).", "r²SCAN single point, 9 runs (7 atoms): from 13 s (240 k-points, light settings) to 46 s (216 k-points, spin-polarised, light settings) on 4 vCPUs (AMD EPYC), summing to 4.2 min.", "r²SCAN single point, 20 runs (spin-polarised): from 9 s (14 atoms, 120 k-points, light settings) to 40 s (7 atoms, 756 k-points) on 16 vCPUs (AMD EPYC), summing to 6.3 min.", "r²SCAN relaxation, 3 runs (spin-polarised): from 30 s (7 atoms, 288 k-points, 8 steps) to 59 s (7 atoms, 288 k-points, 9 steps) on 16 vCPUs (AMD EPYC), summing to 2.0 min.", "r²SCAN single point, 5 runs (7 atoms, spin-polarised, light settings): from 43 s (240 k-points) to 49 s (216 k-points) on 4 vCPUs (AMD EPYC), summing to 3.9 min.", "r²SCAN single point with band energies (7 atoms, 756 k-points, bands at 424 k-points, spin-polarised): 48 s on 16 vCPUs (AMD EPYC).", "Together these used 3.0 vCPU-hours."]}}